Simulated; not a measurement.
{"formula": "Pt5RhTe12", "space_group": "C2/m", "property": "a calculation that gave no result", "of": {"calculation": "a search for hops in a learned potential", "settings": {"ion": "Te", "by": "interstitial"}}, "method": {"name": "a search for hops in a learned potential, for the crystal as relaxed in r²SCAN+rVV10", "program": "UPET 0.3.1, and the DFT code"}, "structure": {"cell": {"a": 6.921, "b": 11.991, "c": 11.566, "beta": 101.53}, "sites": [["Pt", "2a", 0, 0, 0], ["Pt", "4g", 0, 0.3332, 0], ["Pt", "4h", 0, 0.1666, 0.5], ["Rh", "2d", 0, 0.5, 0.5], ["Te", "4i", 0.21, 0, 0.62], ["Te", "4i", 0.3739, 0, 0.1212], ["Te", "8j", 0.1259, 0.1667, 0.8782], ["Te", "8j", 0.205, 0.335, 0.62]], "relaxed_in": "r²SCAN+rVV10", "starting_structure": "a calculated one from the Alexandria database"}, "ground_state": {"method": "r²SCAN+rVV10", "program": "dft", "energy_above_hull_meV_per_atom": 14, "magnetic_order": "none"}, "notes_on_the_results": {"notes": ["No barrier is given for interstitial Te, since the search in the learned potential failed to reach the saddle of a hop that may decide the barrier, and a second search, in PET-OMat, gave no sound path either. So DFT had no sound path to calculate. The search ran in the learned potential PET-MAD, in a supercell of 54 atoms that repeats every 12.0 Å, with the crystal's lattice held. The interstitial and its saddles were then relaxed again in a cell of 324 atoms (21.3 Å), whose energies are given. The interstitial can rest in several forms. Form A is a pair of Te atoms 2.70 Å apart that share one Te4 site. Form B, which is 0.04 eV higher, is a pair of Te atoms 2.69 Å apart that share one Te1 site. Form C, which is 0.05 eV higher, is a pair of Te atoms 2.70 Å apart that share one Te4 site. Form D, which is 0.09 eV higher, is a pair of Te atoms 2.67 Å apart that share one Te4 site. Energies are counted from the interstitial's lowest form. The interstitial's lowest hops are one from form A to form D, in which 3 atoms move together, by 1.55, 1.50 and 1.43 Å, with its saddle at 0.38 eV; one from form B to form D, in which 3 atoms move together, by 1.48, 1.41 and 1.36 Å, at 0.40 eV; one from form A to form B, in which 3 atoms move together, by 1.59, 1.45 and 1.44 Å, at 0.48 eV; one from form B to form C, in which 3 atoms move together, by 3.68, 1.62 and 1.59 Å, at 0.49 eV; one from form C to form C, in which 3 atoms move together, by 1.62, 1.62 and 1.49 Å, at 0.50 eV. Of 40 candidate hops, 10 were followed to a saddle. As the potential relaxes them, without DFT, the hops that it followed to a saddle cross the crystal along one line in the ab plane at 0.48 eV, which is at best an upper limit. That figure doesn't count as a value. Halfway along, and roughly relaxed by the potential in the smaller cell, 3 hops whose saddles weren't reached lie at 0.08 eV, 0.17 eV and 0.33 eV. The search broke down there, so that is no result. The search was then repeated with PET-OMat as the potential. As the potential relaxes them, without DFT, the hops that it followed to a saddle cross the crystal along a at 1.07 eV, which is at best an upper limit. That figure doesn't count as a value. Halfway along, and roughly relaxed by the potential in the smaller cell, one hop whose saddle wasn't reached lies at 1.30 eV. The search broke down there, so that is no result. Its band had its highest image at 13.31 eV when given up, which is no result either. Every barrier, place, length and energy here, but the perfect crystal's, comes from structures that the learned potential relaxed and DFT didn't. Fixed settings of the search for hops, unless a run says otherwise: BFGS relaxes the defect's forms to 0.015 eV/Å or for 150 steps, whichever comes first. Each hop is first relaxed halfway along, in up to 5 of the roomiest ways past the atoms in between. Only hops that may bear on a barrier, and a few more, get a band, by one of those ways. Another way gets one only if its middle lies below that band's top, so a lower way can be missed. A band starts with 5 to 9 images between its ends, and has springs of 1 eV/Å² and the improved tangent. FIRE moves it to 0.3 eV/Å or for 25 steps, and then, with its top image climbing and looser limits for the others, to 0.04 eV/Å or for 80 steps. A band that passes a resting place is split there. A top image that hasn't settled is then moved on its own, by BFGS. A hop is given up if its ends relax to other places, if over 0.12 eV/Å is left on its top image, or if an atom jumps over 2.2 Å between images. In a larger cell BFGS relaxes each form and saddle to 0.01 eV/Å or for 110 steps, with a saddle kept from moving along its unstable mode, or along its band if none is found. It counts as lost there if its fastest atom's distance to one of its 4 nearest neighbours changes by over 0.3 Å. Any band still running 120 minutes into the search is stopped, and so is any relaxation at 180 minutes. Fixed settings of the denser bands in PET-MAD: up to 12 hops that still have no saddle, and may decide the easiest path or the barrier that was asked for, get such bands from two starts, and keep the lower. Those have 7 to 35 images between their ends, whatever number the run has set, and springs of 5 eV/Å². FIRE moves them whole for up to 250 steps, and only then do their top images climb, by BFGS. They are given up 220 minutes into the search, and in this potential the search's other two limits on time are 180 minutes longer than usual. Within one search, any second potential only recalculates the energies, with no atom moved, and its figures aren't given here."]}, "run_times": {"this_calculation": ["The learned potential PET-MAD, relaxations and nudged elastic bands for an interstitial's hops, then single points of the smaller cell in PET-OMat (55 atoms, at least 10 paths, minima and saddles relaxed again with 325 atoms): 73 min on 16 vCPUs (AMD EPYC).", "The learned potential PET-OMat, relaxations and nudged elastic bands for an interstitial's hops, then single points of the smaller cell in PET-MAD (55 atoms, at least 20 paths, minima and saddles relaxed again with 325 atoms): 3.1 h on 16 vCPUs (AMD EPYC).", "Together these used 70 vCPU-hours."]}}